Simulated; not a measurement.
{"material": "amorphous In₇₀Mg₂₀Sn₁₀ oxide", "nominal_atomic_percent": {"In": 28.57, "Mg": 8.16, "O": 59.18, "Sn": 4.08}, "how_its_cells_were_made": "The learned potential PET-MAD-S 1.6 cooled 6 melts of about 98 atoms (starting temperature 3400 to 3700 K) at 74 to 240 K/ps, with its pressure corrected to DFT's, to 45% of their starting temperature, and then to 300 K in a few ps. VASP, in r²SCAN+rVV10 without spin, then relaxed each glass's atoms and volume at 0 K. Springs kept the hot anions from pairing. So fast a quench leaves more disorder than a real glass has, and the composition may really crystallise or unmix.", "cell": "Number 5 of 6. One cell's values scatter about the glass's.", "atoms_in_the_cell": {"In": 28, "Mg": 8, "O": 58, "Sn": 4}, "structure": {"method": "A learned potential's quench, last relaxed in r²SCAN+rVV10 by our DFT code.", "cubic_cell_side_angstrom": 10.851, "positions_angstrom": {"In": [[7.25, 4.46, 3.4], [10.75, 7.06, 3.84], [10.1, 0.84, 10.55], [10.26, 0.73, 6.88], [3.07, 0.64, 8.12], [4.39, 1.68, 0.12], [10.43, 6.83, 7.17], [10.36, 4.53, 1.72], [2.31, 7.07, 1.04], [10.13, 3.54, 8.55], [4.26, 2.33, 5.06], [9.14, 1.64, 3.12], [2.13, 9.99, 5.38], [7.98, 8.91, 8.48], [4.01, 10.5, 2.53], [0.88, 9.96, 1.88], [2.58, 5.96, 8.86], [5.8, 10.44, 5.23], [6.82, 0.92, 8.43], [7.72, 3.1, 10.82], [8.97, 9.62, 4.2], [1.58, 2.09, 2.84], [5.01, 5.13, 0.22], [5.15, 5.59, 5.89], [7.5, 6.91, 0.74], [10.16, 7.84, 10.55], [1.65, 3.23, 10.34], [4.58, 8.98, 10.55]], "Mg": [[1.75, 3.7, 6.46], [7.24, 10.29, 0.94], [2.61, 4.85, 3.03], [4.55, 8.92, 7.66], [7.03, 3.14, 6.13], [4.34, 3.41, 8.16], [7.71, 7.25, 5.65], [1.24, 9.07, 8.77]], "O": [[9.28, 5.45, 3.61], [8.01, 10.78, 2.7], [10.05, 0.41, 4.84], [6.01, 9.64, 8.79], [3.18, 5.08, 6.87], [1.61, 7.38, 7.53], [4.07, 6.95, 10.11], [1.97, 0.01, 3.54], [9.6, 7.78, 5.45], [5.04, 0.89, 3.87], [1.6, 8.11, 4.74], [3.18, 2.35, 6.89], [3.83, 5.93, 1.81], [6.34, 5.65, 1.98], [5.68, 3.84, 4.76], [6.97, 5.41, 10.15], [8.51, 10.8, 7.75], [3.2, 9.52, 9.0], [3.96, 10.34, 6.38], [0.25, 9.77, 10.67], [3.57, 4.25, 9.8], [1.09, 6.11, 2.49], [1.25, 4.26, 8.53], [4.64, 8.93, 3.79], [3.67, 6.06, 4.29], [1.24, 10.5, 7.18], [0.58, 5.51, 5.63], [5.73, 3.18, 0.58], [5.9, 4.41, 7.46], [8.31, 4.95, 6.25], [4.33, 7.42, 6.55], [7.34, 9.17, 5.4], [9.46, 6.31, 0.9], [7.96, 0.95, 10.56], [6.46, 6.47, 4.42], [5.27, 10.68, 0.73], [8.16, 8.71, 10.66], [1.62, 3.82, 1.47], [8.39, 3.37, 1.91], [10.25, 8.76, 2.72], [7.98, 3.19, 8.64], [7.29, 7.15, 7.58], [2.53, 3.31, 4.34], [10.71, 3.15, 3.47], [3.25, 1.48, 1.8], [4.97, 1.67, 8.95], [1.23, 7.07, 10.17], [5.88, 8.15, 1.36], [10.78, 1.0, 1.73], [8.26, 2.9, 4.61], [10.21, 3.26, 10.73], [10.08, 8.42, 8.49], [6.21, 1.39, 6.41], [2.47, 1.41, 9.98], [10.73, 1.52, 8.75], [9.55, 5.6, 8.62], [10.66, 2.94, 6.48], [2.78, 9.07, 1.35]], "Sn": [[2.55, 6.77, 5.83], [9.85, 4.13, 5.08], [7.58, 5.27, 8.22], [5.11, 7.12, 3.02]]}}, "density": {"method": "The volume that VASP's r²SCAN+rVV10 gave after the learned potential's quench.", "known_error": "It was 4% from the measured density (root mean square) in 45 oxide glasses and dense films.", "g_per_cm3": 6.25}, "thermal_conductivity": {"method": "Calculated by the harmonic theory of Allen and Feldman, in r²SCAN+rVV10 without spin, by our plane-wave PAW DFT code. That relaxed the cell's atoms again at its volume, to 0.003 eV/Å, and found its force constants by perturbation theory, at 500 eV and Γ. They were interpolated to 4×4×4 wavevectors, with the long-ranged forces of the Born charges. A mode's diffusivity sums its couplings to the others by the heat flux, and we gave that sum's delta function a Gaussian's standard deviation of 1.1 meV, which is four spacings of the lower half of the modes. The modes have Bose–Einstein statistics, and the structure is frozen at every temperature. Anharmonicity, the long free paths of sound waves, any electrons' heat and a film's interfaces are left out.", "known_error": "It usually reads low, and it failed its check on films. For about 55 bulk oxide glasses at room temperature, it gave a median 0.8 of the measured value, and 0.65 to 1.1 for eight in ten. About a quarter of those were measured as diffusivities, which we multiplied by our own heat capacities. For 19 oxide and nitride films the median was 0.8 too, but that range was 0.5 to 1.6, and it predicted the changes between one laboratory's films no better than assuming none. In–Zn and In–Ga–Zn oxides read 0.45 to 0.75, and no oxide of Hf or Zr could be checked. Other temperatures are nearly unchecked, and the cold values can be much lower still, as Si₃N₄'s was at 100 K.", "at_300_k_w_per_m_k": 0.762, "along_x_y_and_z_at_300_k_w_per_m_k": [0.747, 0.742, 0.797], "by_temperature_w_per_m_k": {"100 K": 0.403, "150 K": 0.543, "200 K": 0.643, "250 K": 0.713, "300 K": 0.762, "400 K": 0.82, "500 K": 0.851, "600 K": 0.87}}, "dielectric_response": {"method": "Perturbation theory in r²SCAN+rVV10 by our DFT code, on a shifted 2×2×2 mesh, with the ions' part from the harmonic modes at Γ. One soft mode can dominate that part in a cell.", "known_error": "These weren't themselves checked against measurements. In 356 oxide cells both constants were a median 2% above those of a method in VASP, whose static constant erred by about 25% against measured oxides. That one was 1.6 to 1.8 times too high for five of nine films with much La or Zr, and only 0.4 to 0.6 of the four highest measured constants, those of Nb₂O₅, SrTa₂O₆, LaLuO₃ and a bismuth borate.", "electronic_dielectric_constant": 4.18, "static_dielectric_constant": 15.1, "mean_born_charges_e": {"In": 3.2, "Mg": 2.1, "O": -2.1, "Sn": 3.94}}, "notes_on_the_results": {"remarks": ["3 of the 6 melts showed Bragg peaks at first, and ended amorphous only when cooled again, faster."]}, "run_times": ["r²SCAN+rVV10 relaxation, perturbation theory with a field and Allen–Feldman sums in our DFT code (98 atoms): 725 s on 16 vCPUs (AMD EPYC)."]}